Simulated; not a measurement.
{"formula": "C8H10Cl2MnN4O2", "space_group": "C2/c", "property": "Bader charges", "method": {"name": "r²SCAN+rVV10, with Bader's analysis of the density", "program": "our DFT code", "known_error": "In our tests on over 100 crystals, our DFT code's and VASP's mean charges of an element differed by 0.01 e in the median, and by about 0.3 e at most, in perchlorates, where our DFT code's match a calculation with all the electrons."}, "notes": ["Sites are numbered by element in the order of the structure's list, and are given only where an element's atoms differ by 0.05 e or more.", "A Bader charge is not an oxidation state: in a salt it's usually smaller, and in an alloy it also counts how the atoms share the space.", "Our own script averages the atoms' charges, and gives any maximum of the density on a bond between two like atoms of a non-metal or metalloid to those atoms.", "The remaining notes are on the crystal's structure and ground state.", "Without a U, the gap in r²SCAN+rVV10 of a compound with moments on an open d shell can be several times too narrow.", "r²SCAN+rVV10 can choose the wrong magnetic order, or give one to a crystal that really has none."], "values": {"mean_charges_e": {"Mn": 1.47, "C": 0.59, "O": -1.22, "N": -1.34, "H": 0.31, "Cl": -0.75}, "charges_of_unlike_sites_e": {"C1": 1.23, "C2": 0.56, "C3": 0.56, "C4": 0.01, "H1": 0.6, "H2": 0.59, "H3": 0.12, "H4": 0.11, "H5": 0.15}, "mean_basin_volumes_Å3": {"Mn": 10.9, "C": 9.0, "O": 18.7, "N": 13.3, "H": 4.5, "Cl": 33.4}}, "structure": {"cell": {"a": 17.497, "b": 7.918, "c": 9.915, "beta": 123.67}, "sites": [["Mn", "4e", 0, 0.2191, 0.25], ["C", "8f", 0.0443, 0.0375, 0.5632], ["C", "8f", 0.1612, 0.2192, 0.631], ["C", "8f", 0.1628, 0.0488, 0.8279], ["C", "8f", 0.206, 0.1691, 0.7914], ["O", "8f", 0.0774, 0.2726, 0.9482], ["N", "8f", 0.0815, 0.0165, 0.2139], ["N", "8f", 0.0806, 0.1524, 0.5159], ["H", "8f", 0.0757, 0.3571, 0.8754], ["H", "8f", 0.0803, 0.3383, 0.0338], ["H", "8f", 0.1894, 0.3132, 0.5907], ["H", "8f", 0.1939, 0.0023, 0.9504], ["H", "8f", 0.2273, 0.2804, 0.1163], ["Cl", "8f", 0.1146, 0.4212, 0.2806]], "relaxed_in": "r²SCAN+rVV10", "starting_structure": "a measured one from the Crystallography Open Database"}, "ground_state": {"method": "r²SCAN+rVV10", "program": "our DFT code", "energy_above_hull_meV_per_atom": 200, "magnetic_order": "antiferromagnetic"}, "notes_on_the_results": {"notes": ["The remaining notes are on the crystal's structure and ground state.", "Its volume ends 6% smaller than in the measured structure from which it began. The calculation leaves out thermal and zero-point expansion."]}, "run_times": {"this_property": ["Our DFT code, r²SCAN+rVV10 single point with Bader charges (54 atoms, 72 k-points, spin-polarised): 1.7 min on 16 vCPUs (AMD EPYC)."]}}